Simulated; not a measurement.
{"formula": "Mn(VO)2(PO4)2", "space_group": "P2_1/c", "property": "magnetic ground state among collinear orders", "method": {"name": "r²SCAN+U (U = 1.7 eV on Mn and 1 eV on V)", "program": "dft", "known_error": "On oxides and halides with a U in our tests, it told rightly whether a magnet has a net moment or is an antiferromagnet in 158 of 184, missed measured ordered moments by 0.3 μB on average, and gave an order to 10 of 11 that really have none. Its competing phases and elements may have used one too. Put on one zero, their energies agreed within 0.13 meV per atom in nine of ten, but about one magnetic run in fifty ended in another state."}, "notes": ["The moments are spins alone, and a site's is that within a sphere whose radius is about 0.4 of its atom's shortest bond.", "A label such as O3 counts that element's sites, in the structure's order.", "In our tests on oxides, the gap in r²SCAN with a U missed measured ones by 0.5 eV on average, and was about as often too wide as too narrow."], "caution": "Some of these results are doubtful; see the notes after them.", "values": {"magnetic_order": "antiferromagnetic", "kind_of_order_is_decided_in_this_method": true, "net_moment_μB_per_formula_unit": 0.0, "site_moments_μB": {"Mn": [4.15, -4.15], "V": [0.79, -0.79], "O3": [0.1, -0.1]}, "list_of_orders": [{"order": "the ground state's order (spins opposed in half of the Mn–V pairs at 2.98 Å, half of the V–V pairs at 4.93 Å and 2/3 at 5.11 Å)", "energy_meV_per_magnetic_atom": -3.4}, {"order": "spins opposed in half of the Mn–V pairs at 2.98 Å, half of the V–V pairs at 4.93 Å and 1/3 at 5.11 Å", "energy_meV_per_magnetic_atom": -1.8}, {"order": "spins opposed in none of the Mn–V pairs at 2.98 Å, all of the V–V pairs at 4.93 Å and 1/3 at 5.11 Å", "energy_meV_per_magnetic_atom": -1.7}, {"order": "parallel spins", "energy_meV_per_magnetic_atom": 0}, {"order": "spins opposed in all of the Mn–V pairs at 2.98 Å, all of the V–V pairs at 4.93 Å and 1/3 at 5.11 Å", "energy_meV_per_magnetic_atom": 30}, {"order": "Mn opposed to V (spins opposed in all of the Mn–V pairs at 2.98 Å, none of the V–V pairs at 4.93 Å and none at 5.11 Å)", "energy_meV_per_magnetic_atom": 32}]}, "structure": {"cell": {"a": 6.334, "b": 7.453, "c": 7.42, "beta": 90.17}, "sites": [["Mn", "2a", 0, 0, 0], ["V", "4e", 0.2612, 0.2166, 0.3273], ["P", "4e", 0.2502, 0.6154, 0.1236], ["O", "4e", 0.0556, 0.7411, 0.1235], ["O", "4e", 0.2286, 0.0132, 0.7865], ["O", "4e", 0.2382, 0.1637, 0.1108], ["O", "4e", 0.2596, 0.5087, 0.9488], ["O", "4e", 0.4414, 0.7387, 0.1433]], "relaxed_in": "r²SCAN+U (U = 1.7 eV on Mn and 1 eV on V)", "starting_structure": "a guess, made by putting other elements into another crystal's structure, and relaxing or resizing it with learned potentials"}, "ground_state": {"method": "r²SCAN+U", "program": "dft", "energy_above_hull_meV_per_atom": 0}, "notes_on_the_results": {"notes": ["By their coarse meshes of k-points, the list's energies can be several meV off.", "Spins are opposed in half of the Mn–V pairs at 2.98 Å and in none at 3.35 Å.", "This is the lowest state found from 18 collinear starts. The list's distances and energies, per Mn or V atom, are from rougher runs with fewer k-points, on the structure relaxed from parallel spins. With the two compared states relaxed and with the full k-points, this state lies 3.6 meV per Mn or V atom below parallel spins. The list leaves out further states, from +7.2 up.", "The electrons with a U may settle in several states, and this is the lowest that a search found in this cell."]}}